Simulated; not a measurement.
{"formula": "FeO(OH)", "space_group": "Pmn2_1", "property": "spontaneous polarisation and its reversal", "method": {"name": "r²SCAN+U (U = 2.5 eV on Fe), by the Berry phase along a path from a relaxed non-polar structure, at 0 K", "program": "The DFT code, with our own scripts for that structure, the path, the branch and the barrier", "known_error": "In our only test against measurement of a route that moves protons, the tilting of thiourea's molecules, the polarisation was 1.9 times the measured one, and in ice a route that passes them between molecules gave one opposite to the molecules' own dipoles."}, "notes": ["The polarisation is the change from the reference, a non-polar structure halfway to the reversed crystal, on the one branch that the Berry phase follows over 6 points of a path from there to the crystal, which are interpolated and not relaxed. It is the charge that this route carries, and one that moves other atoms, or turns whole molecules, can give another size or the opposite sign.", "Protons move on this route. One that turns whole molecules or groups right over isn't tried, and may be far easier, with a polarisation of another size or the opposite sign.", "The reference was relaxed with its symmetry held, and is given with its own axes, origin and order of sites.", "The reference is the top of the path. Another route could be easier.", "The ideal field comes from the path's steepest slope of the energy against the polarisation, with the whole crystal turning over at once. Real crystals switch at far lower fields, by moving the walls between domains, if they don't break down first.", "Of five far references that were found, DFT was given only the two that a learned potential, PET-OMat, chose after relaxing each itself. No value here is the potential's.", "References were sought only in the crystal's primitive cell. An antipolar order that needs a larger cell wasn't tried, and could lie far lower, even below the crystal.", "The remaining notes are on the crystal's structure and ground state.", "The measured crystal that matches it was made under high pressure, and may be only metastable at normal pressure.", "A real form can lie above another if it is made at high pressure or temperature. DFT can also misrank two forms, as r²SCAN puts rutile above anatase, and hcp Co above bcc.", "In our tests on oxides, the gap in r²SCAN with a U missed measured ones by 0.5 eV on average, and was about as often too wide as too narrow.", "r²SCAN+U can choose the wrong magnetic order, or give one to a crystal that really has none."], "caution": "Some of these results are doubtful; see the notes after them.", "values": {"spontaneous_polarisation_μC_per_cm2": 27.6, "switching_barrier_upper_bound_meV_per_atom": 30.5, "polar_well_depth_upper_bound_meV_per_atom": 30.5, "ideal_switching_field_upper_bound_MV_per_cm": 32.9, "its_components_along_the_axes_μC_per_cm2": {"c": 27.6}, "quanta_between_branches_μC_per_cm2": {"c": 119}, "shifts_along_the_polarisation_Å": {"Fe": 0.04, "O1": -0.06, "O2": 0.06, "H": 0.14}, "reference_band_gap_eV": 1.98, "reference_energy_above_the_crystal_meV_per_atom": 30.5, "reference_structure": {"space_group": "Pnnm", "cell": {"a": 4.333, "b": 4.939, "c": 3.009}, "sites": [["Fe", "2a", 0, 0, 0], ["O", "4g", 0.2272, 0.3589, 0], ["H", "2c", 0, 0.5, 0]]}}, "structure": {"cell": {"a": 3.011, "b": 4.457, "c": 4.967}, "sites": [["Fe", "2a", 0, 0.2197, 0], ["O", "2a", 0, 0.0068, 0.3399], ["O", "2a", 0, 0.4955, 0.6447], ["H", "2a", 0, 0.3199, 0.5202]], "relaxed_in": "r²SCAN+U (U = 2.5 eV on Fe)", "starting_structure": "a measured one from the Crystallography Open Database"}, "ground_state": {"method": "r²SCAN+U", "program": "dft", "energy_above_hull_meV_per_atom": 6, "magnetic_order": "antiferromagnetic"}, "notes_on_the_results": {"notes": ["The shifts of the crystal's sites run from the reference to the crystal, and are measured from the mean of the O atoms. The largest shift in any direction is 0.34 Å, of H.", "The path has a gap at every point that was calculated.", "The search went on to far references, which take a large shear, or a shift of over 1.2 Å for some atom or 0.56 Å as a root mean square. Their paths' values are printed only for comparison, since a real crystal may well not switch by so long a route.", "A far one, in space group C222_1, lies 300 meV per atom above the crystal. Its unrelaxed path's barrier is 300 meV per atom, and it carries 27.6 μC/cm².", "The remaining notes are on the crystal's structure and ground state.", "The crystal lies 6 meV per atom above another structure of this formula, a measured one (COD 2211652) in space group Pnma."]}, "run_times": {"this_property": ["r²SCAN+U relaxation, 7 runs (8 atoms, spin-polarised): from 5 s (144 k-points, 2 steps) to 41 s (144 k-points, 32 steps) on 16 vCPUs (AMD EPYC), summing to 1.8 min.", "r²SCAN+U single point (8 atoms, 588 k-points, spin-polarised): 14 s on 4 vCPUs (Intel Xeon).", "r²SCAN+U single point (8 atoms, 576 k-points, spin-polarised): 10 s on 16 vCPUs (AMD EPYC).", "r²SCAN+U single point with band energies, 4 runs (8 atoms, spin-polarised): from 7 s (588 k-points, bands at 10 k-points) to 17 s (588 k-points, bands at 251 k-points) on 16 vCPUs, summing to 51 s.", "r²SCAN+U single point with Berry-phase polarisation, 16 runs (8 atoms, spin-polarised): from 8 s (616 k-points) to 23 s (847 k-points) on 16 vCPUs, summing to 4.1 min.", "The learned potential PET-OMat, screening of polarisation-switching paths (8 atoms, 5 paths): 18 s on 4 vCPUs (Intel Xeon).", "Together these used 1.9 vCPU-hours."]}}